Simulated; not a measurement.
{"formula": "Cu2ZnSiS4", "space_group": "Pmn2_1", "property": "point defect", "of": {"defect": "P on Si's site"}, "method": {"name": "HSE06 supercell at one k-point, with the atoms held where r²SCAN left them after a search in PBEsol, and corrected for its size", "program": "VASP 6.6.1, with our DFT code for the band gap and the permittivities, and pydefect 0.10.1 for the correction", "known_error": "Twenty donors' levels were 0.13 eV from measured ones on average, but the eight deeper than 0.1 eV were 0.3 off and the worst 1.2."}, "notes": ["Charges from +1 to −1 were calculated, in a supercell of 64 atoms whose images lie 11.5 Å apart. There, at one mean-value k-point, away from Γ, VASP relaxed nine defect structures with PBEsol, and then, with r²SCAN, the best at each charge that the defect held. A relaxation stops, often at its first step in the second functional, once it is predicted to gain under 4 meV more in the first or 8 meV in the second, and that gain is counted. One that runs out of steps may have up to 50 meV left. The size correction (after Kumagai and Oba) uses a static permittivity of 8.2 to 9.2 by axis.", "Only the nearest neighbours are listed, so longer bonds may be left out.", "The remaining notes are on the crystal's structure and ground state.", "r²SCAN puts Cu's and Ag's filled d levels too high, so such a compound's gap is typically 0.6 to 1.1 eV too narrow, and can close."], "caution": "Some of these results are doubtful; see the notes after them.", "structure": {"cell": {"a": 7.311, "b": 6.41, "c": 6.116}, "sites": [["Cu", "4b", 0.248, 0.1717, 0], ["Zn", "2a", 0, 0.3483, 0.4908], ["Si", "2a", 0, 0.6702, 0.9897], ["S", "2a", 0, 0.3553, 0.8738], ["S", "2a", 0, 0.6804, 0.3405], ["S", "4b", 0.2371, 0.8341, 0.8712]], "relaxed_in": "r²SCAN", "starting_structure": "a measured one from the Crystallography Open Database"}, "values": {"host_band_gap_eV": 2.67, "stable_charges": [1, 0, -1], "transition_levels": [{"charges": "+1/0", "above_valence_band_eV": 1.62, "below_conduction_band_eV": 1.04}, {"charges": "0/-1", "above_valence_band_eV": 1.69, "below_conduction_band_eV": 0.98}]}, "ground_state": {"method": "r²SCAN", "program": "our DFT code", "energy_above_hull_meV_per_atom": 0, "magnetic_order": "none"}, "notes_on_the_results": {"notes": ["VASP then ran HSE06 on three of the defect's structures and on the perfect cell, with the atoms held. Those are the states that were stable in r²SCAN or might become so, and the hybrid hasn't tested any other charge. The valence-band top is the perfect cell's highest level, moved by r²SCAN's step from its k-point to the true top, and the gap of 2.7 eV is HSE06's by our DFT code.", "As the Fermi level rises through the gap, the defect's charge goes from +1 to 0, then −1. (+1/0) lies 1.62 eV above the valence-band top and 1.04 eV below the conduction-band bottom. (0/−1) lies 1.69 eV above the valence-band top and 0.98 eV below the conduction-band bottom.", "Counting from the valence-band top, the study from r²SCAN's energies, in the same gap, has (+1/0) at 1.49 eV; (0/−1) at 1.71 eV.", "At a charge of +1, it has 4 S at 2.10 Å, where Si had 4 S at 2.15 Å. At a charge of 0, with one unpaired electron and 72% of the atoms' spin on three S and one P, it has 4 S at 2.16 to 2.26 Å, where Si had 4 S at 2.15 Å. At a charge of −1, it has 4 S at 2.23 to 2.41 Å, where Si had 4 S at 2.15 Å.", "The charge 0 is stable by only 0.03 eV, which is within this method's error, so it may not be stable at all. HSE06 often makes so wide a gap too narrow, by a few tenths of an eV or, in the widest, by over 2 eV, so levels may lie further from one edge or both than is given, and one just inside the true gap may be missed.", "Another form of this crystal is 2 meV per atom lower, so this one may be unstable to a distortion that this supercell can't hold."]}, "run_times": {"this_property": ["Our DFT code, r²SCAN single point (16 atoms, 36 k-points): 14 s on 4 vCPUs (AMD EPYC).", "Our DFT code, HSE06 single point with band energies (16 atoms, 36 k-points, bands at 1 k-point): 91 s on 16 vCPUs (AMD EPYC).", "Our DFT code, r²SCAN single point with band energies (16 atoms, 64 k-points, bands at 4 k-points): 20 s on 4 vCPUs (AMD EPYC).", "Our DFT code, r²SCAN DFPT Γ-point phonons, permittivity and Born charges with their ground state (16 atoms, 54 k-points, 54-point k-mesh for the density and further k-points of its own for the field's response): 68 s on 16 vCPUs (AMD EPYC).", "pydefect, finite-size charge corrections, 10 runs: 2 to 3 s each on 4 vCPUs (AMD EPYC), summing to 22 s.", "Its runs, timed or not, include those on the perfect crystal, and the semilocal search for the defect's structures."]}}